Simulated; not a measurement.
{"material": "amorphous SiO₂/largely crystalline HfO₂ with an oxide layer of Gd, at 3.6×10¹⁴ cations/cm²", "family": "thinner and thicker dipole layers between amorphous silica and largely crystalline hafnia", "design": {"dopant": "Gd", "codopant": null, "share": 50, "cations": 4}, "added_cations_1e14_per_cm2": {"Gd": 3.63}, "method": "Learned potentials made this structure. NEP89 quenched the two films, and PET-MAD relaxed them, and then, with every mass set to 25 u, melted the middle of the stack at 5000 K, held it at 3200 K for 4.5 ps, cooled it to 1400 K in 9 ps and then to 100 K, and relaxed it. r²SCAN in VASP at 420 eV (PAW, Γ point, dipole correction) then relaxed it for up to 12 steps, towards 0.12 eV/Å. Atoms tagged 0 stayed where the potentials put them, and those tagged 2 moved as one body. A threshold shift is the vacuum step of a blank, which is the same stack with a layer of HfO₂, less this stack's. The learned potential is poor for open 4f shells, so it melted Y in place of Gd, and only the DFT relaxation tells the two apart. There Gd is trivalent, with its 4f electrons held in the core, so their levels are left out of the gap. Our DFT code has no PAW file of Eu, Gd or Yb with 4f in the core, so VASP calculated these cells. The undoped ones are our DFT code's. The blank's layer has as many cations as this one. What HSE06 adds to the blank is taken from a blank with eight. No cell was tested for whether bonds still join the silica to the hafnia.", "check_against_measurements": "At this dose the method failed its check. With La, Al and Y, mean shifts from the blank were 0.165 V off, where predicting no shift gives 0.166, though the three came out in the measured order. From the stack with no layer, which wasn't the check's zero, they were 0.05 V off. The measured values were interpolated or scaled from other doses, and the other elements and quantities are unchecked at this one. Measured with Gd alone, in other stacks: about −0.35 V from a cap of unknown dose, though +0.11 V without the gate's silicon overlayer (Caraveo-Frescas et al., Applied Physics Letters, 2012).", "limits": "There is no silicon channel, gate metal or fixed charge, and the layer was put at the interface by hand. The potentials have no explicit long-range electrostatics. PET-MAD's energies favour large dipoles more than r²SCAN's do, so it probably exaggerates differences between layers. The slab's free faces can set its gap. The melt's height is fixed by an assumed volume for each oxide, which the added thickness mostly repeats.", "note": "This is one small glass. Its step scatters from glass to glass by 0.6 to 1.2 V, depending on the layer, so only the mean of many is a prediction. A state's shares are of its weight inside VASP's PAW spheres, and another division would give other shares.", "zero_of_the_shifts": "The blank only adds HfO₂ to HfO₂, which should shift nothing, yet its vacuum step lies 0.21 ± 0.05 V from that of the stack with no layer, for an unknown cause. So the zero of these shifts is unsure by about that much, and those from the blank were mostly more negative than the measured ones.", "threshold_shift_of_all_cells_V": {"mean": -0.266, "standard_error": 0.08, "cells": 127, "mean_from_the_stack_with_no_layer": -0.051}, "r2SCAN": {"vacuum_step_hafnia_less_silica_eV": -0.311, "slab_gap_eV": 3.236, "highest_filled_state_shares": {"Si": 0.0, "O": 0.92, "Hf": 0.08, "Gd": 0.0}, "lowest_empty_state_shares": {"Si": 0.0, "O": 0.16, "Hf": 0.84, "Gd": 0.0}, "threshold_shift_V": -1.858, "largest_force_left_eV_per_angstrom": 0.079, "dopants": {"Gd": {"effective_coordination_number": 5.41, "oxygen_bond_angstrom": 2.294, "share_of_its_oxygens_on_Si": 0.53, "share_of_its_oxygens_on_Hf": 0.74}}, "Si_O_Si_bridges": 42, "oxygens_on_one_Si": 12, "O_O_bonds": 0}, "structure_from_the_learned_potentials": {"cell_angstrom": [10.5, 10.5, 28.0], "elements": "Si Si O O Si O Si O Si Si O O O O O O Si O O Si O O Si O O O O O Si O O O O Si O O Si Si O O Si O Si Si O O Si Si O O O O O O Si O O O O O O O Si O O Si O Si Si O O Si O O O O O O Hf O Hf O O O Hf O O O O O O O Hf O O Hf O O O Hf O Hf Hf Hf Hf O Hf O Hf Hf O Hf O O O O O Hf O O Hf Hf O O Hf Hf O O O O O O O O O Hf Hf O O O Hf O Hf Hf O Gd O O O Gd O Gd O Gd", "tags": "0101000011100001110111100100111111100110000111000101011000111001111011102221111221112111112212221111212212212112212121122121211112111222112111121111111111", "positions_angstrom": [[4.026, 0.804, 6.05], [8.995, 2.767, 13.616], [7.85, 9.579, 5.204], [7.947, 6.101, 9.685], [6.425, 9.243, 5.961], [7.815, 1.216, 8.417], [9.622, 6.257, 5.879], [5.628, 2.714, 8.697], [4.678, 8.064, 10.834], [2.868, 2.344, 10.826], [4.694, 5.365, 14.601], [0.784, 2.546, 5.359], [5.471, 4.987, 5.41], [0.204, 5.222, 5.178], [9.85, 6.064, 7.498], [5.68, 7.593, 9.618], [6.969, 2.16, 9.435], [1.972, 9.48, 8.868], [6.724, 6.075, 7.471], [6.462, 6.291, 9.062], [10.223, 4.644, 9.673], [3.538, 3.661, 10.17], [3.736, 4.006, 14.466], [9.876, 7.841, 5.532], [8.093, 5.905, 5.369], [3.953, 1.453, 11.658], [2.8, 4.302, 5.298], [1.184, 4.244, 7.371], [9.211, 5.613, 13.152], [6.49, 1.328, 10.741], [1.491, 6.55, 8.812], [2.259, 1.653, 9.5], [9.53, 2.178, 12.216], [4.644, 3.966, 9.006], [5.539, 5.11, 9.66], [3.598, 0.368, 7.583], [8.024, 10.09, 8.327], [1.766, 8.017, 9.538], [4.953, 7.35, 12.262], [4.524, 2.376, 5.894], [1.084, 0.961, 5.662], [5.212, 10.276, 5.577], [9.383, 9.387, 5.773], [8.681, 4.762, 10.213], [3.81, 1.806, 17.707], [1.542, 2.37, 11.748], [1.238, 4.073, 5.76], [2.177, 0.593, 8.372], [4.113, 4.438, 7.551], [5.747, 0.346, 13.132], [6.049, 7.687, 5.563], [3.076, 7.786, 10.506], [2.629, 0.649, 5.181], [8.472, 9.454, 9.776], [5.356, 0.543, 11.594], [6.734, 9.429, 7.564], [9.28, 9.691, 7.379], [1.032, 0.646, 7.25], [7.915, 3.404, 9.829], [4.694, 2.731, 14.532], [0.04, 0.317, 10.72], [10.432, 10.447, 5.08], [4.257, 4.004, 5.993], [4.94, 9.67, 10.864], [8.089, 6.273, 14.063], [9.736, 9.362, 10.822], [0.447, 8.234, 10.503], [0.467, 5.274, 8.391], [0.361, 1.264, 11.996], [8.665, 4.948, 11.811], [9.486, 9.002, 12.342], [6.55, 6.152, 5.876], [5.392, 9.921, 22.108], [7.858, 8.501, 20.765], [2.842, 10.044, 22.221], [1.978, 0.728, 15.719], [8.052, 6.538, 19.052], [10.473, 1.48, 20.103], [1.319, 5.031, 14.322], [10.365, 10.072, 22.264], [9.694, 1.498, 21.911], [5.763, 10.302, 18.545], [10.465, 8.281, 20.109], [9.186, 3.801, 17.889], [9.46, 4.835, 21.778], [1.39, 6.558, 18.394], [2.79, 4.296, 13.157], [9.775, 7.826, 16.998], [5.99, 3.73, 17.232], [0.13, 4.919, 20.082], [2.953, 6.702, 22.149], [7.882, 4.65, 20.594], [5.688, 1.809, 18.16], [0.457, 3.161, 22.058], [8.326, 6.527, 22.239], [6.613, 10.106, 20.538], [9.334, 1.659, 14.711], [0.559, 5.638, 16.138], [5.484, 5.112, 20.027], [5.252, 8.975, 17.121], [5.421, 1.445, 20.302], [8.839, 8.348, 18.639], [4.097, 8.384, 21.659], [1.786, 3.157, 20.532], [4.32, 7.457, 14.154], [2.609, 8.411, 20.245], [1.498, 10.107, 20.615], [10.34, 1.063, 17.087], [4.148, 1.198, 21.912], [1.952, 1.261, 17.65], [7.606, 5.735, 16.596], [9.519, 8.177, 21.816], [0.266, 6.587, 22.12], [5.423, 8.282, 20.034], [2.687, 4.949, 20.304], [9.806, 4.192, 13.941], [5.674, 1.888, 22.92], [7.369, 4.627, 18.398], [0.758, 8.764, 15.146], [8.544, 3.107, 22.62], [6.823, 6.476, 20.721], [0.438, 4.772, 17.994], [7.932, 1.017, 21.19], [1.464, 3.152, 18.43], [4.216, 5.085, 21.813], [8.011, 7.611, 15.714], [7.428, 2.956, 13.838], [1.616, 10.104, 18.597], [3.48, 8.058, 16.643], [3.373, 3.162, 21.982], [2.314, 6.771, 14.55], [5.193, 0.002, 15.867], [7.293, 2.676, 19.258], [5.445, 6.914, 22.095], [2.627, 1.293, 20.39], [1.58, 6.611, 20.55], [8.87, 1.596, 18.333], [8.61, 9.57, 15.176], [5.905, 4.44, 22.6], [7.411, 1.437, 16.945], [1.518, 7.479, 16.515], [5.954, 7.944, 15.246], [10.495, 0.122, 15.28], [6.734, 2.954, 21.68], [0.829, 0.353, 13.277], [1.118, 8.416, 13.031], [8.452, 10.272, 18.974], [0.139, 6.351, 13.064], [2.533, 3.981, 15.578], [7.137, 0.676, 14.872], [7.18, 8.38, 17.398], [6.548, 4.428, 15.233], [3.267, 9.086, 13.614], [3.704, 0.636, 14.337]]}, "structure_after_r2SCAN": {"cell_angstrom": [10.5, 10.5, 28.0], "elements": "Si Si O O Si O Si O Si Si O O O O O O Si O O Si O O Si O O O O O Si O O O O Si O O Si Si O O Si O Si Si O O Si Si O O O O O O Si O O O O O O O Si O O Si O Si Si O O Si O O O O O O Hf O Hf O O O Hf O O O O O O O Hf O O Hf O O O Hf O Hf Hf Hf Hf O Hf O Hf Hf O Hf O O O O O Hf O O Hf Hf O O Hf Hf O O O O O O O O O Hf Hf O O O Hf O Hf Hf O Gd O O O Gd O Gd O Gd", "tags": "0101000011100001110111100100111111100110000111000101011000111001111011102221111221112111112212221111212212212112212121122121211112111222112111121111111111", "positions_angstrom": [[4.026, 0.804, 6.05], [8.953, 2.933, 13.551], [7.85, 9.579, 5.204], [7.949, 6.132, 9.666], [6.425, 9.243, 5.961], [7.815, 1.216, 8.417], [9.622, 6.257, 5.879], [5.628, 2.714, 8.697], [4.658, 8.105, 10.85], [2.847, 2.389, 10.792], [4.624, 5.554, 14.594], [0.784, 2.546, 5.359], [5.471, 4.987, 5.41], [0.204, 5.222, 5.178], [9.85, 6.064, 7.498], [5.656, 7.6, 9.635], [6.977, 2.174, 9.434], [1.964, 9.496, 8.868], [6.724, 6.075, 7.471], [6.457, 6.313, 9.064], [10.214, 4.654, 9.671], [3.519, 3.697, 10.134], [3.682, 4.183, 14.46], [9.876, 7.841, 5.532], [8.093, 5.905, 5.369], [3.936, 1.501, 11.611], [2.8, 4.302, 5.298], [1.184, 4.244, 7.371], [9.174, 5.766, 13.129], [6.497, 1.345, 10.736], [1.473, 6.564, 8.821], [2.248, 1.677, 9.474], [9.52, 2.344, 12.159], [4.653, 3.976, 9.002], [5.55, 5.118, 9.655], [3.598, 0.368, 7.583], [8.024, 10.09, 8.327], [1.744, 8.035, 9.548], [4.907, 7.447, 12.304], [4.524, 2.376, 5.894], [1.084, 0.961, 5.662], [5.212, 10.276, 5.577], [9.383, 9.387, 5.773], [8.674, 4.794, 10.211], [3.722, 2.061, 17.626], [1.53, 2.443, 11.713], [1.238, 4.073, 5.76], [2.177, 0.593, 8.372], [4.113, 4.438, 7.551], [5.703, 0.425, 13.115], [6.049, 7.687, 5.563], [3.062, 7.82, 10.503], [2.629, 0.649, 5.181], [8.446, 9.472, 9.776], [5.331, 0.585, 11.574], [6.734, 9.429, 7.564], [9.28, 9.691, 7.379], [1.032, 0.646, 7.25], [7.908, 3.432, 9.829], [4.666, 2.924, 14.502], [-0.003, 0.386, 10.718], [10.432, 10.447, 5.08], [4.257, 4.004, 5.993], [4.919, 9.712, 10.838], [8.067, 6.451, 14.043], [9.706, 9.419, 10.82], [0.418, 8.299, 10.486], [0.467, 5.274, 8.391], [0.317, 1.376, 11.968], [8.649, 5.038, 11.804], [9.431, 9.08, 12.336], [6.55, 6.152, 5.876], [5.296, 10.247, 22.045], [7.761, 8.828, 20.702], [2.746, 10.37, 22.158], [1.888, 0.955, 15.706], [7.943, 6.85, 19.001], [10.37, 1.812, 20.046], [1.266, 5.196, 14.315], [10.269, 10.398, 22.201], [9.597, 1.824, 21.848], [5.709, 10.613, 18.491], [10.373, 8.592, 20.055], [9.078, 4.098, 17.861], [9.364, 5.161, 21.715], [1.316, 6.843, 18.346], [2.714, 4.446, 13.158], [9.69, 8.03, 16.993], [5.875, 4.029, 17.224], [0.034, 5.248, 20.037], [2.857, 7.028, 22.086], [7.785, 4.976, 20.531], [5.589, 2.112, 18.11], [0.361, 3.487, 21.995], [8.23, 6.853, 22.176], [6.517, 10.432, 20.475], [9.287, 1.817, 14.637], [0.516, 5.848, 16.103], [5.393, 5.427, 19.966], [5.197, 9.202, 17.145], [5.325, 1.771, 20.239], [8.751, 8.648, 18.595], [4.0, 8.71, 21.596], [1.69, 3.483, 20.469], [4.272, 7.635, 14.2], [2.513, 8.737, 20.182], [1.402, 10.433, 20.552], [10.245, 1.385, 17.033], [4.052, 1.524, 21.849], [1.848, 1.592, 17.598], [7.523, 5.998, 16.581], [9.422, 8.503, 21.753], [0.17, 6.913, 22.057], [5.307, 8.595, 19.948], [2.591, 5.275, 20.242], [9.757, 4.349, 13.945], [5.578, 2.214, 22.857], [7.255, 4.928, 18.374], [0.735, 8.981, 15.16], [8.448, 3.433, 22.557], [6.726, 6.802, 20.659], [0.308, 5.078, 17.972], [7.836, 1.343, 21.127], [1.362, 3.482, 18.383], [4.12, 5.411, 21.75], [7.944, 7.823, 15.691], [7.385, 3.125, 13.741], [1.51, 10.443, 18.55], [3.458, 8.234, 16.554], [3.277, 3.488, 21.92], [2.253, 6.948, 14.517], [5.111, 0.188, 15.863], [7.2, 2.979, 19.211], [5.349, 7.24, 22.033], [2.53, 1.619, 20.328], [1.484, 6.937, 20.488], [8.775, 1.913, 18.28], [8.582, 9.772, 15.184], [5.809, 4.766, 22.537], [7.311, 1.774, 16.886], [1.488, 7.676, 16.464], [5.921, 8.157, 15.224], [10.439, 0.331, 15.286], [6.638, 3.281, 21.617], [0.756, 0.493, 13.272], [1.103, 8.56, 13.032], [8.383, 10.581, 18.893], [0.112, 6.477, 13.027], [2.483, 4.161, 15.579], [7.075, 0.861, 14.847], [7.117, 8.664, 17.353], [6.517, 4.611, 15.192], [3.238, 9.243, 13.59], [3.63, 0.816, 14.331]]}, "run_times": ["melt and quench of 2 cells with the learned potential PET-MAD, 64 runs (154 atoms): 1,945 to 4,539 s each on 4 vCPUs (AMD EPYC, Intel Xeon).", "r²SCAN relaxation in VASP, 128 runs (154 atoms): 628 to 22,147 s each on 16 vCPUs (AMD EPYC, Intel Xeon).", "HSE06 single point in VASP, 4 runs (154 atoms): 990 to 1,889 s each on 16 vCPUs (AMD EPYC)."]}